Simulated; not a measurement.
{"formula": "Y2Rh2Sn", "space_group": "C2/c", "property": "relaxed structure and formation energy", "method": {"name": "r²SCAN", "program": "dft", "known_error": "On alloys and other crystals with few anions or none in our tests, it missed measured formation enthalpies by 0.05 eV per atom and volumes by 1.5% on average. Its competing phases and elements may have used any of our builds. Put on one zero, their energies agreed within 0.13 meV per atom in nine of ten, but about one magnetic run in fifty ended in another state."}, "notes": ["A learned potential took the relaxation's first steps, and DFT finished it. No distortion of lower symmetry was looked for, except any that an order of spins or orbitals brings, so the crystal may be unstable against one.", "The values with spin–orbit coupling rest on a further run, with no atom moved. All the others leave it out.", "The hull is built from a list of measured and predicted phases of these elements, in the same method. Most of those were relaxed by a learned potential and then loosely by DFT, which in a few left the potential's cell as it was.", "In our tests the cohesive energies of 22 transition metals missed by 0.4 eV per atom on average, and a compound carries its elements' errors in proportion.", "The states at the Fermi level are averaged over about 0.1 eV.", "The formation energy is relative to hcp Y (ferromagnetic in r²SCAN, unlike the real metal; the moments lower that metal by about 40 meV per Y atom), fcc Rh and grey Sn.", "Our list of phases has no other structure of this formula, so none was compared.", "r²SCAN puts grey tin, the reference for Sn, about 0.1 eV per atom too far below white tin, the metal (against the real difference in Mehl et al., arXiv:2010.07168). So a metal's formation energy can be about 0.1 eV too high for each Sn atom, as our fit to measured intermetallics also finds, with a wide scatter. That changes its energy above the hull only where elemental Sn is a competing phase."], "structure": {"cell": {"a": 10.088, "b": 5.47, "c": 7.995, "beta": 105.08}, "sites": [["Y", "8f", 0.1479, 0.1592, 0.1489], ["Rh", "8f", 0.1366, 0.3598, 0.502], ["Sn", "4e", 0, 0.6628, 0.25]], "relaxed_in": "r²SCAN", "before_relaxation": {"source": "a calculated one from the Alexandria database", "space_group": "C2/c", "cell": {"a": 10.119, "b": 5.514, "c": 8.036, "beta": 105.11}, "sites": [["Y", "8f", 0.1479, 0.1578, 0.1491], ["Rh", "8f", 0.1366, 0.3607, 0.5014], ["Sn", "4e", 0, 0.6652, 0.25]]}}, "values": {"formation_energy_eV_per_atom": -0.909, "energy_above_hull_meV_per_atom": 11, "cohesive_energy_eV_per_atom": 5.39, "band_gap_eV": 0.0, "states_at_fermi_level_per_eV_per_atom": 0.7, "unenhanced_sommerfeld_coefficient_mJ_per_K2_per_mol_of_atoms": 1.65, "density_g_per_cm3": 7.83, "volume_Å3_per_atom": 21.3, "magnetic_order": "none", "formation_energy_with_spin_orbit_eV_per_atom": -0.907, "band_gap_with_spin_orbit_eV": 0.0, "states_at_fermi_level_with_spin_orbit_per_eV_per_atom": 0.7, "dimensions_of_bonding": 3, "is_polar": false, "nearest_neighbours_Å": {"Rh–Rh": 2.59, "Rh–Sn": 2.69, "Y–Rh": 2.87}, "neighbours": {"Y": "6 Rh at 2.87 to 3.20 Å, 4 Sn (2 at 3.30, 1 at 3.33 and 1 at 3.43 Å) and 5 Y at 3.55 to 3.75 Å", "Rh": "2 Rh at 2.59 and 3.15 Å, 2 Sn at 2.69 and 2.70 Å and 6 Y at 2.87 to 3.20 Å", "Sn": "4 Rh (2 at 2.69 and 2 at 2.70 Å) and 8 Y (4 at 3.30, 2 at 3.33 and 2 at 3.43 Å)"}, "lowest_mixture_of_other_formulas": [{"formula": "YRhSn", "space_group": "P-62m", "share_of_atoms": 0.6, "formation_energy_eV_per_atom": -0.951, "structure_is_from": "the Materials Project"}, {"formula": "YRh", "space_group": "Pm-3m", "share_of_atoms": 0.4, "formation_energy_eV_per_atom": -0.874, "structure_is_from": "the Materials Project"}], "energy_above_that_mixture_meV_per_atom": 11}, "notes_on_the_results": {"notes": ["The relaxed crystal is itself among the listed phases, one from Alexandria.", "No lower state came from starting with parallel or opposed spins."]}, "run_times": {"relaxation_and_ground_state": ["The learned potential PET-MAD, first guess at the structure, which DFT may not use (10 atoms): 40 s on 4 vCPUs (AMD EPYC).", "r²SCAN single point, 2 runs (10 atoms): 13 s (192 k-points, light settings) and 15 s (48 k-points, spin-polarised) on 4 vCPUs (AMD EPYC).", "r²SCAN single point, 9 runs: from 10 s (10 atoms, 192 k-points, spin-polarised, light settings) to 31 s (20 atoms, 96 k-points, spin-polarised, light settings) on 16 vCPUs (AMD EPYC), summing to 2.3 min.", "r²SCAN relaxation (10 atoms, 192 k-points, 6 steps): 16 s on 16 vCPUs (AMD EPYC).", "r²SCAN single point with band energies (10 atoms, 200 k-points, bands at 297 k-points): 17 s on 16 vCPUs (AMD EPYC).", "r²SCAN single point with density of states (10 atoms, 98 k-points, 784-point k-mesh for the density of states): 15 s on 16 vCPUs (AMD EPYC).", "r²SCAN+SOC single point with density of states (10 atoms, 98 k-points, 784-point k-mesh for the density of states): 37 s on 16 vCPUs (AMD EPYC).", "Together these used 63 vCPU-minutes."]}}